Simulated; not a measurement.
{"film": "amorphous In–Zn oxide (In:Zn = 2:1)", "defect": "none", "method": "Plane-wave PAW DFT in VASP 6.6.1, with the potentials In_d, Ga_d_GW, Zn, O and H, at 450 eV, in a periodic amorphous cell of about 72 metal atoms, made self-consistent at the one k-point (¼, ¼, ¼). Each run begins with a rough one in PBEsol, which in a charged cell gives a BRMIX warning, as it starts from neutral atoms. Every run is a single point at a structure that r²SCAN relaxed in our DFT code, in a cell that a learned potential had quenched. The O K edge is the absorption of X-rays by one O's 1s electron, in the dipole approximation, as the mean of three polarisations. The cell is made self-consistent, without spin, with a whole 1s electron or half of one taken from that O and from the cell, in the meta-GGA r²SCAN or LAK. With that density held, the empty levels are found at four special k-points. A line's energy is its level, plus the cost in total energy of the whole hole in the same functional, plus one constant for each method, which puts crystalline ZnO's highest peak at 537.6 eV, the median of seven published spectra, which span 1.1 eV. Lines are Gaussians, 1 eV wide at half height, and there are no vibrations or excitations of a second electron. Everything is for 528 to 548 eV. The edge is where the cross-section first reaches 0.25 Mb, the mean energy is weighted by it, and a peak is a maximum that stands out by 3% of the highest. An initial-state shift is the depth of r²SCAN's 1s level with no hole, less the mean in the perfect cell. The O were drawn at random. In, Ga and Zn count as bonded to O within 2.65, 2.35 and 2.5 Å, and to H within 2.45, 2.2 and 2.25, and H to O within 1.3.", "film's_making": "The film is modelled by 8 cubic, periodic and stoichiometric cells of 168 atoms, with no surface and no hydrogen of their own. A learned potential cooled each from a melt, at 30 K/ps from 1,900 to 700 K, at no pressure. Most compositions were cooled more slowly, but those like this one then tend to crystallise. r²SCAN relaxed the cells to zero pressure, though a cube keeps a shear stress of about 1 GPa, and aged them: it put a vacancy (neutral, and +2) or a proton at each O, or a hydride beside each metal atom, relaxed, undid that and relaxed again, and kept any form that was over 0.04 eV lower with no O–O or metal–metal bond. A wider search can still find lower ones. A sputtered or ALD film isn't made so, and its structure may differ.", "known_errors": "At three sites in r²SCAN with a whole hole, a 3×3×3 mesh in place of the four k-points changed the cross-section by 1% on average, and moved the edge and peaks by at most 0.1 eV, though a faint peak can come or go. No larger cell was tried, and no second code has repeated a spectrum.", "lab_check": "Six measured peaks of crystalline β-Ga₂O₃, In₂O₃ and Mg(OH)₂ were compared with our nearest ones. On the scale that we had fixed beforehand, from the highest peaks of ZnO and MgO, r²SCAN's with a whole hole were 1.0 eV off on average, or 30% of the peaks' spacing, which misses our bar of 15%. That matched different peaks of MgO, so after seeing the spectra we set the scale here on ZnO alone. On it the miss is 0.5 eV (15%) with a whole hole in either functional, which is no fresh test. Half a hole does as well on the oxides, but gives no separate first peak in the hydroxide. The heights weren't checked, and we found no measured spectrum of a film like these or of a defect.", "series": "O K edges: perfect cells of amorphous In–Zn oxide (In:Zn = 2:1)", "cell": {"name": "cell 7", "atoms": "In48 Zn24 O96", "side_Å": 13.01, "film's_density_g/cm³": 6.48}, "atoms": [{"O": "atom 114", "neighbours_(and_how_many_O_each_metal_has)": "In at 2.09 Å (5 O), In at 2.17 Å (5 O), In at 2.19 Å (6 O), In at 2.35 Å (6 O)", "initial-state_shift_in_r²SCAN_eV": 0.48, "cross-section_in_Mb_at_every_0.5_eV_from_528_eV": {"r²SCAN, whole hole": "0.00 0.00 0.00 0.00 0.00 0.02 0.06 0.19 0.44 0.84 1.15 1.21 1.03 0.71 0.54 0.57 0.67 0.71 0.62 0.54 0.55 0.56 0.55 0.55 0.49 0.44 0.41 0.42 0.43 0.41 0.39 0.38 0.37 0.34 0.32 0.38 0.42 0.42 0.40 0.40 0.41"}, "peaks_in_eV_(and_Mb)": {"r²SCAN, whole hole": "533.4 (1.21), 536.4 (0.71), 538.3 (0.57)", "r²SCAN, half a hole": "533.5 (1.33), 536.1 (0.88)", "LAK, whole hole": "533.4 (1.18), 536.3 (0.68), 538.4 (0.54)"}, "edge_eV": {"r²SCAN, whole hole": 531.66, "r²SCAN, half a hole": 531.51, "LAK, whole hole": 531.61}, "mean_energy_eV": {"r²SCAN, whole hole": 538.39, "r²SCAN, half a hole": 538.42, "LAK, whole hole": 538.37}}, {"O": "atom 100", "neighbours_(and_how_many_O_each_metal_has)": "In at 2.00 Å (4 O), In at 2.08 Å (5 O), In at 2.11 Å (5 O)", "initial-state_shift_in_r²SCAN_eV": -0.1, "cross-section_in_Mb_at_every_0.5_eV_from_528_eV": {"r²SCAN, whole hole": "0.00 0.00 0.00 0.01 0.05 0.16 0.31 0.43 0.45 0.47 0.47 0.51 0.53 0.57 0.79 0.95 0.99 1.09 0.94 0.73 0.63 0.57 0.53 0.49 0.47 0.42 0.40 0.40 0.37 0.38 0.39 0.38 0.39 0.39 0.37 0.33 0.29 0.28 0.30 0.34 0.36"}, "peaks_in_eV_(and_Mb)": {"r²SCAN, whole hole": "536.5 (1.09)", "r²SCAN, half a hole": "532.2 (0.56), 536.7 (1.25), 544.4 (0.47)", "LAK, whole hole": "536.4 (1.06)"}, "edge_eV": {"r²SCAN, whole hole": 530.81, "r²SCAN, half a hole": 530.74, "LAK, whole hole": 530.71}, "mean_energy_eV": {"r²SCAN, whole hole": 538.31, "r²SCAN, half a hole": 538.47, "LAK, whole hole": 538.27}}, {"O": "atom 136", "neighbours_(and_how_many_O_each_metal_has)": "Zn at 1.96 Å (4 O), Zn at 2.00 Å (5 O), In at 2.14 Å (4 O), In at 2.42 Å (6 O)", "initial-state_shift_in_r²SCAN_eV": 0.07, "cross-section_in_Mb_at_every_0.5_eV_from_528_eV": {"r²SCAN, whole hole": "0.00 0.00 0.00 0.00 0.01 0.04 0.12 0.25 0.44 0.59 0.74 0.88 0.95 0.92 0.88 0.77 0.72 0.74 0.69 0.68 0.70 0.66 0.60 0.56 0.58 0.59 0.52 0.42 0.34 0.27 0.24 0.25 0.27 0.29 0.29 0.32 0.35 0.35 0.36 0.38 0.41"}, "peaks_in_eV_(and_Mb)": {"r²SCAN, whole hole": "534.0 (0.95), 540.3 (0.60)", "r²SCAN, half a hole": "534.5 (1.02), 537.6 (0.91), 540.1 (0.75)", "LAK, whole hole": "534.0 (0.92), 537.9 (0.67), 540.3 (0.57)"}, "edge_eV": {"r²SCAN, whole hole": 531.49, "r²SCAN, half a hole": 531.27, "LAK, whole hole": 531.42}, "mean_energy_eV": {"r²SCAN, whole hole": 538.22, "r²SCAN, half a hole": 538.33, "LAK, whole hole": 538.17}}, {"O": "atom 93", "neighbours_(and_how_many_O_each_metal_has)": "Zn at 1.89 Å (4 O), In at 2.12 Å (5 O), Zn at 2.13 Å (5 O), In at 2.32 Å (6 O)", "initial-state_shift_in_r²SCAN_eV": 0.36, "cross-section_in_Mb_at_every_0.5_eV_from_528_eV": {"r²SCAN, whole hole": "0.00 0.00 0.00 0.00 0.00 0.02 0.07 0.19 0.37 0.58 0.85 1.13 1.09 0.89 0.78 0.78 0.87 0.91 0.83 0.71 0.60 0.52 0.47 0.45 0.44 0.43 0.38 0.34 0.32 0.31 0.30 0.30 0.34 0.35 0.36 0.38 0.40 0.40 0.37 0.35 0.33"}, "peaks_in_eV_(and_Mb)": {"r²SCAN, whole hole": "533.7 (1.16), 536.4 (0.92), 546.1 (0.40)", "r²SCAN, half a hole": "533.8 (1.12), 536.6 (1.11), 545.8 (0.45)", "LAK, whole hole": "533.6 (1.17), 536.3 (0.89), 546.1 (0.40)"}, "edge_eV": {"r²SCAN, whole hole": 531.67, "r²SCAN, half a hole": 531.5, "LAK, whole hole": 531.63}, "mean_energy_eV": {"r²SCAN, whole hole": 538.2, "r²SCAN, half a hole": 538.3, "LAK, whole hole": 538.15}}, {"O": "atom 165", "neighbours_(and_how_many_O_each_metal_has)": "In at 2.06 Å (5 O), In at 2.09 Å (6 O), In at 2.15 Å (6 O)", "initial-state_shift_in_r²SCAN_eV": -0.17, "cross-section_in_Mb_at_every_0.5_eV_from_528_eV": {"r²SCAN, whole hole": "0.00 0.00 0.00 0.00 0.02 0.05 0.14 0.31 0.52 0.69 0.86 0.98 0.92 0.76 0.70 0.73 0.73 0.67 0.67 0.64 0.55 0.49 0.49 0.49 0.47 0.44 0.46 0.47 0.41 0.35 0.33 0.34 0.36 0.38 0.38 0.36 0.35 0.35 0.37 0.39 0.40"}, "peaks_in_eV_(and_Mb)": {"r²SCAN, whole hole": "533.6 (0.99), 535.7 (0.75), 541.4 (0.48), 544.7 (0.39)", "r²SCAN, half a hole": "533.6 (1.05), 541.0 (0.61)", "LAK, whole hole": "533.6 (0.98), 541.4 (0.47), 544.7 (0.38)"}, "edge_eV": {"r²SCAN, whole hole": 531.36, "r²SCAN, half a hole": 531.21, "LAK, whole hole": 531.33}, "mean_energy_eV": {"r²SCAN, whole hole": 538.3, "r²SCAN, half a hole": 538.37, "LAK, whole hole": 538.29}}, {"O": "atom 125", "neighbours_(and_how_many_O_each_metal_has)": "In at 2.04 Å (5 O), In at 2.16 Å (5 O), In at 2.17 Å (5 O)", "initial-state_shift_in_r²SCAN_eV": -0.05, "cross-section_in_Mb_at_every_0.5_eV_from_528_eV": {"r²SCAN, whole hole": "0.00 0.00 0.00 0.00 0.02 0.06 0.15 0.34 0.65 1.00 1.12 0.92 0.63 0.53 0.47 0.39 0.41 0.59 0.82 0.94 0.82 0.69 0.65 0.58 0.53 0.45 0.39 0.37 0.32 0.27 0.26 0.32 0.37 0.39 0.37 0.34 0.34 0.34 0.33 0.34 0.36"}, "peaks_in_eV_(and_Mb)": {"r²SCAN, whole hole": "532.9 (1.13), 537.5 (0.94), 544.4 (0.39)", "r²SCAN, half a hole": "533.0 (1.17), 537.4 (1.03), 544.2 (0.42)", "LAK, whole hole": "532.9 (1.08), 537.5 (0.91), 544.4 (0.39)"}, "edge_eV": {"r²SCAN, whole hole": 531.3, "r²SCAN, half a hole": 531.08, "LAK, whole hole": 531.24}, "mean_energy_eV": {"r²SCAN, whole hole": 538.16, "r²SCAN, half a hole": 538.21, "LAK, whole hole": 538.12}}, {"O": "atom 75", "neighbours_(and_how_many_O_each_metal_has)": "Zn at 1.92 Å (4 O), Zn at 2.02 Å (5 O), In at 2.15 Å (5 O), In at 2.23 Å (6 O)", "initial-state_shift_in_r²SCAN_eV": 0.34, "cross-section_in_Mb_at_every_0.5_eV_from_528_eV": {"r²SCAN, whole hole": "0.00 0.00 0.00 0.00 0.00 0.01 0.05 0.13 0.33 0.65 0.88 0.88 0.78 0.77 0.79 0.72 0.66 0.66 0.73 0.83 0.78 0.77 0.78 0.68 0.58 0.52 0.49 0.46 0.42 0.37 0.33 0.33 0.36 0.35 0.31 0.30 0.31 0.33 0.35 0.38 0.39"}, "peaks_in_eV_(and_Mb)": {"r²SCAN, whole hole": "533.2 (0.91), 534.9 (0.79), 537.6 (0.83), 538.8 (0.79), 544.2 (0.36)", "r²SCAN, half a hole": "533.2 (0.95), 534.9 (0.84), 537.3 (0.95), 538.6 (0.99), 543.8 (0.45), 547.4 (0.45)", "LAK, whole hole": "533.1 (0.88), 537.5 (0.79), 538.8 (0.75), 544.2 (0.34)"}, "edge_eV": {"r²SCAN, whole hole": 531.84, "r²SCAN, half a hole": 531.69, "LAK, whole hole": 531.76}, "mean_energy_eV": {"r²SCAN, whole hole": 538.48, "r²SCAN, half a hole": 538.66, "LAK, whole hole": 538.43}}, {"O": "atom 91", "neighbours_(and_how_many_O_each_metal_has)": "Zn at 1.90 Å (4 O), In at 2.18 Å (5 O), In at 2.22 Å (6 O), In at 2.40 Å (6 O)", "initial-state_shift_in_r²SCAN_eV": 0.48, "cross-section_in_Mb_at_every_0.5_eV_from_528_eV": {"r²SCAN, whole hole": "0.00 0.00 0.00 0.00 0.00 0.02 0.06 0.19 0.44 0.77 0.99 1.02 0.93 0.81 0.80 0.82 0.79 0.80 0.82 0.72 0.55 0.45 0.43 0.45 0.46 0.45 0.44 0.42 0.37 0.31 0.30 0.29 0.31 0.35 0.35 0.32 0.33 0.38 0.40 0.39 0.38"}, "peaks_in_eV_(and_Mb)": {"r²SCAN, whole hole": "533.3 (1.02), 535.4 (0.83), 536.8 (0.82), 544.8 (0.36)", "r²SCAN, half a hole": "533.5 (1.11), 536.8 (1.05), 544.2 (0.41), 546.6 (0.44)", "LAK, whole hole": "533.2 (0.97), 535.5 (0.83), 540.0 (0.44), 544.8 (0.35)"}, "edge_eV": {"r²SCAN, whole hole": 531.64, "r²SCAN, half a hole": 531.47, "LAK, whole hole": 531.54}, "mean_energy_eV": {"r²SCAN, whole hole": 538.18, "r²SCAN, half a hole": 538.25, "LAK, whole hole": 538.14}}], "mean_spectrum_of_those_atoms": {"cross-section_in_Mb_at_every_0.5_eV_from_528_eV": {"r²SCAN, whole hole": "0.00 0.00 0.00 0.00 0.01 0.05 0.12 0.25 0.46 0.70 0.88 0.94 0.86 0.74 0.72 0.72 0.73 0.77 0.77 0.72 0.65 0.59 0.56 0.53 0.50 0.47 0.44 0.41 0.37 0.33 0.32 0.32 0.35 0.36 0.34 0.34 0.35 0.35 0.36 0.37 0.38", "r²SCAN, half a hole": "0.00 0.00 0.00 0.01 0.03 0.09 0.18 0.31 0.48 0.69 0.89 0.99 0.91 0.84 0.81 0.80 0.86 0.92 0.95 0.91 0.82 0.77 0.72 0.68 0.64 0.60 0.57 0.52 0.45 0.40 0.39 0.40 0.41 0.40 0.39 0.39 0.39 0.40 0.41 0.41 0.41", "LAK, whole hole": "0.00 0.00 0.00 0.00 0.02 0.06 0.13 0.27 0.48 0.70 0.86 0.92 0.84 0.73 0.71 0.71 0.71 0.74 0.73 0.69 0.61 0.56 0.54 0.51 0.48 0.45 0.42 0.40 0.37 0.33 0.31 0.32 0.34 0.35 0.34 0.34 0.34 0.35 0.35 0.36 0.37"}, "peaks_in_eV_(and_Mb)": {"r²SCAN, whole hole": "533.4 (0.94), 536.7 (0.78)", "r²SCAN, half a hole": "533.5 (0.99), 537.0 (0.95)", "LAK, whole hole": "533.4 (0.92), 536.6 (0.74)"}, "edge_eV": {"r²SCAN, whole hole": 531.49, "r²SCAN, half a hole": 531.29, "LAK, whole hole": 531.44}, "mean_energy_eV": {"r²SCAN, whole hole": 538.28, "r²SCAN, half a hole": 538.38, "LAK, whole hole": 538.24}}, "run_times": ["r²SCAN ground state, with core levels and field gradients, in VASP (168 atoms): 639 s on 16 vCPUs (AMD EPYC).", "r²SCAN single point with a core hole, and its absorption at that density, in VASP, 8 runs (168 atoms): 1,582 to 2,557 s each on 16 vCPUs (AMD EPYC, Intel Xeon).", "r²SCAN single point with half a core hole, and its absorption at that density, in VASP, 8 runs (168 atoms): 1,448 to 2,859 s each on 16 vCPUs (AMD EPYC, Intel Xeon).", "LAK single point with a core hole, and its absorption at that density, in VASP, 8 runs (168 atoms): 1,340 to 6,803 s each on 16 vCPUs (AMD EPYC, Intel Xeon).", "LAK ground state, with core levels and field gradients, in VASP (168 atoms): 770 s on 16 vCPUs (Intel Xeon)."]}